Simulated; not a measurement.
{"property": "capture of carriers at a defect's level", "host": "zinc-blende CdTe", "formula": "CdTe", "space_group": "F-43m", "defect": "Re on a site of Cd", "symbol": "Re_Cd", "level": "(+1/0)", "method": "Every value is calculated by DFT, and not measured, in our plane-wave PAW DFT code. Each is under its method's name: the screened hybrid HSE06; DD-r²SCAN, which is r²SCAN with a share of 1/ε∞ = 0.133 of unscreened exact exchange; the middle-range hybrid HISS; or plain r²SCAN, whose gap is too narrow. The cell has 216 sites, on r²SCAN's lattice, with one mean-value k-point and smooth cutoffs centred on 330 eV (HSE06 and HISS) and 540 eV (DD-r²SCAN and r²SCAN). The defect's runs and the band edges take large frozen cores for Cd and Te. Each charge's start came from a search of many sites, shapes and spins in r²SCAN and HSE06. HSE06 relaxed those starts. To find two states that a downhill path joins, one charge's structure is then given the other charge and relaxed. Each method relaxed both states at those spins, and followed each along the line through the minima, with closed shells kept unpolarised. Lower electronic states were searched for at both minima's structures, and not at the other points. The points take a looser SCF tolerance than the default, which moved a test's energy by under 0.2 meV. Where the carrier leaves its orbital on the defect, the difference of the two curves is extended as a straight line. Levels have Kumagai and Oba's correction (Phys. Rev. B 89, 195205), and count from that method's own band edges. The ions beyond the cell are added, as a second vibration that a point charge displaces, to the relaxation energies, Huang–Rhys factors, light, barriers and cross-sections. Cross-sections follow Alkauskas, Yan and Van de Walle (Phys. Rev. B 90, 075202), on each method's anharmonic curves. All take HSE06's electron–phonon coupling with the bands within 26 meV of the edge, uncorrected for the cell's charge, and a point charge's Sommerfeld factor at HSE06's harmonic mean mass. That analysis is by our own code. There is no spin–orbit coupling, dispersion term, vibrational entropy or narrowing of the gap by vibrations.", "lab_check": {"result": "This kind missed most of the marks that were set before it was compared with measurements. Only its levels passed. The figures are HSE06's, mostly for Si, Ge and GaN, and no gate oxide or silicon nitride was checked.", "levels": "Passed in HSE06 and DD-r²SCAN, and missed in the other two. 55 of 57 were found, and missed by 0.13 eV on average (10% of the gap), and by up to 0.67. DD-r²SCAN's missed by 0.13, HISS's by 0.18 and r²SCAN's by 0.28. Differences within a host missed by 0.14 eV, which is 90% of their mean size, though those over 0.2 eV had the right sign in 93% of pairs. The only three in oxides (Ga₂O₃ and ZnO) were all about 0.4 eV too shallow (34 to 71% of their depth). HSE06's gaps of GaN and AlN are 8% too narrow, and the other hybrids' 5 to 16% too wide. Oxides' gaps may be further off.", "relaxation_energies": "Missed. 20 were too large by 0.17 eV on average (53% of the measured mean), as an offset and not a factor, and the other hybrids' were larger still. In GaN about 0.07 eV of that comes from how the measured ones are defined. Changes within a host were good to 28%, and those over 0.1 eV had the right sign in 96% of pairs. Ten phonon energies were 37% too low, largely as they leave out the ions beyond the cell.", "light": "Missed. All 16 energies were too low, by 0.45 eV on average (17%; DD-r²SCAN's missed by 12% and HISS's by 11%) and by up to 1.3 in ZnO, though changes over 0.2 eV within a host all had the right sign. Ten widths in GaN were within 11% on average, but their order was unreliable.", "cross_sections": "Missed badly. 30 of 44 got a value. The 16 that release under three times their relaxation energy were off by a median factor of 10, and by up to 10⁵. The other 14 were off by a median factor of about 6,000, and by up to 10¹⁰ or more, nearly all too low, as were all 7 at attractive centres.", "barriers": "Missed. The cross-sections' own had a value for only 11, which missed by 0.02 eV on average, or as much as their size. Of the 16 classical barriers on the curves, 8 were under 0.1 eV, and the rest were 0.12 to 2.3 eV. So a high barrier or a small cross-section here doesn't show that the real capture is slow."}, "known_error": "A random sample, of 69 levels of 25 defects, was repeated in HSE06 in a cell about twice as large, at one k-point. In gaps over 2 eV the levels moved by 0.3% of the gap on average, the relaxation energies by 1.5% of their mean and the barriers by 5% of theirs. In narrower gaps those were 1.3%, 7% and 27%, the last mostly in a few cases. Cross-sections typically moved under twofold, but at worst by over 10⁵ (in Ge). By the later, fuller set of those repeats, about one in nine distances between the minima, and one in seven Huang–Rhys factors, moved by 10% or more. Searching 26 crossings in all coordinates changed their barriers by about 20% of their mean, and lowered 5 by over 0.1 eV. In a small cell, VASP's HSE06 repeated 172 sums of the two relaxation energies to 0.3% of their mean in the wider gaps, and to 0.5% in the narrower. In one more it ended in another electronic state, and was 55% higher. A barrier that rests on an extended curve is rough. Searching 47 defects again, with three times the random moves, found a state that was over 0.1 eV lower at 5 of their 154 stable charges (3%), all in oxides.", "definitions": "Q is the mass-weighted distance along the straight line from the higher charge's minimum (x = 0) to the lower's (x = 1). A charge's relaxation energy is its energy at the other's structure above its own minimum. Its phonon energy is from the cell's curvature along Q about that minimum, and its Huang–Rhys factor counts the phonons in its relaxation. A barrier on the curves is the least classical energy at which the two states meet, with the carrier at its band's edge. Tunnelling or a crossing off the line can make a real activation energy far lower, and a repulsive centre's field adds to it. Marcus's is (released − λ)²/4λ, for the mean relaxation energy λ, where the two are within twofold. A capture is inverted if it releases more than the final charge's relaxation energy. Light's energies are vertical ones, between the level and that band's edge. They're given where they lie in the gap and both charges keep the carrier on the defect, and don't show that it glows. A width is at half height, for a Gaussian. It takes one vibration along the line for all those in the cell, and so is narrower than they would give wherever soft and stiff ones both take part. A cross-section is for direct capture by many phonons alone, into one final structure, and is the coefficient over √(3kT/m), with the density-of-states mass. It leaves out capture through excited or hydrogen-like states, other vibrations, Auger capture and light, so a real one can be far larger. The carrier is taken to be in its band, though many oxides trap holes by themselves. A host's atom between the sites, with an empty site beside it, has sometimes just swung aside by about 1 Å, with its bonds whole. A small v is a vacancy.", "notes_with_values_in_HSE06_unless_they_name_another_method": ["Some of these results are doubtful; see the notes after them."], "band_gap_eV": {"HSE06": 1.51, "DD-r²SCAN": 1.8, "HISS": 1.85, "r²SCAN": 1.17}, "level_above_valence_band_eV": {"HSE06": 0.61, "DD-r²SCAN": 0.7, "HISS": 0.56, "r²SCAN": 0.53}, "distance_between_the_minima_u½Å": {"HSE06": 6.9, "DD-r²SCAN": 6.91, "HISS": 6.71, "r²SCAN": 6.71}, "longest_move_of_an_atom_Å": {"HSE06": 0.19, "DD-r²SCAN": 0.19, "HISS": 0.19, "r²SCAN": 0.18}, "part_of_each_relaxation_energy_from_ions_beyond_the_cell_eV": 0.04, "states": [{"charge": 1, "net_spin_μB": 4, "structure_in_HSE06": "One Re lies on a 4-fold site of Cd, with 4 Te at 2.69 Å.", "relaxation_energy_eV": {"HSE06": 0.31, "DD-r²SCAN": 0.3, "HISS": 0.33, "r²SCAN": 0.25}, "phonon_energy_meV": {"HSE06": 7, "DD-r²SCAN": 7, "HISS": 8, "r²SCAN": 7}, "Huang_Rhys_factor": {"HSE06": 40.0, "DD-r²SCAN": 38.0, "HISS": 41.0, "r²SCAN": 34.0}}, {"charge": 0, "net_spin_μB": 5, "structure_in_HSE06": "One Re lies on a 4-fold site of Cd, with 4 Te at 2.77 Å.", "relaxation_energy_eV": {"HSE06": 0.34, "DD-r²SCAN": 0.34, "HISS": 0.38, "r²SCAN": 0.29}, "phonon_energy_meV": {"HSE06": 7, "DD-r²SCAN": 7, "HISS": 8, "r²SCAN": 7}, "Huang_Rhys_factor": {"HSE06": 43.0, "DD-r²SCAN": 43.0, "HISS": 44.0, "r²SCAN": 38.0}}], "electron_capture": {"reaction": "Re_Cd(+1) + e⁻ → Re_Cd(0)", "centre": "attractive", "energy_released_eV": {"HSE06": 0.9, "DD-r²SCAN": 1.1, "HISS": 1.28, "r²SCAN": 0.64}, "barrier_rests_on_an_extended_curve_in": "HSE06", "barrier_on_the_curves_eV": {"HSE06": 0.23, "DD-r²SCAN": 0.43, "HISS": 0.54, "r²SCAN": 0.11}, "Marcus's_barrier_eV": {"HSE06": 0.26, "DD-r²SCAN": 0.48, "HISS": 0.61, "r²SCAN": 0.13}, "emitted_light_eV": {"HSE06": 0.56, "DD-r²SCAN": 0.76, "HISS": 0.91, "r²SCAN": 0.35}, "its_width_at_0_K_eV": {"HSE06": 0.13, "DD-r²SCAN": 0.13, "HISS": 0.14, "r²SCAN": 0.12}, "absorbed_light_that_frees_the_carrier_eV": {"HSE06": 1.21, "DD-r²SCAN": 1.4, "HISS": 1.62, "r²SCAN": 0.89}, "doubts_on_the_cross_section": "The coupling along the line is very weak, as it is where symmetry forbids it, so other vibrations, or a band just past the edge, may carry the capture. The coupling is that of one of several orbitals of nearly the same energy, so the carrier's own may differ. An attractive centre often captures much faster through its hydrogen-like states.", "direct_multiphonon_cross_section_at_300_K_cm²": {"HSE06": 8.6e-22, "DD-r²SCAN": "under 1e-24", "HISS": "under 1e-24", "r²SCAN": 7.1e-20}, "in_HSE06": {"coupling_eV_per_u½Å": 0.0, "coupling_taken_at": "Re_Cd(0)", "Sommerfeld_factor_at_300_K": 4.8, "coefficient_at_300_K_cm³_per_s": 3.2e-14, "cross_section_cm²": {"150 K": 1.7e-24, "450 K": 7.9e-21}, "its_activation_energy_near_300_K_eV": 0.17}}, "hole_capture": {"reaction": "Re_Cd(0) + h⁺ → Re_Cd(+1)", "centre": "neutral", "energy_released_eV": {"HSE06": 0.61, "DD-r²SCAN": 0.7, "HISS": 0.56, "r²SCAN": 0.53}, "barrier_rests_on_an_extended_curve_in": "HSE06, DD-r²SCAN, HISS and r²SCAN", "barrier_on_the_curves_eV": {"HSE06": 0.11, "DD-r²SCAN": 0.23, "HISS": 0.06, "r²SCAN": 0.13}, "Marcus's_barrier_eV": {"HSE06": 0.06, "DD-r²SCAN": 0.11, "HISS": 0.03, "r²SCAN": 0.07}, "emitted_light_eV": {"HSE06": 0.3, "DD-r²SCAN": 0.4, "HISS": 0.23, "r²SCAN": 0.28}, "its_width_at_0_K_eV": {"HSE06": 0.11, "DD-r²SCAN": 0.1, "HISS": 0.11, "r²SCAN": 0.09}, "absorbed_light_that_frees_the_carrier_eV": {"HSE06": 0.95, "DD-r²SCAN": 1.04, "HISS": 0.94, "r²SCAN": 0.82}, "direct_multiphonon_cross_section_at_300_K_cm²": {"HSE06": 1.3e-15, "DD-r²SCAN": 2.1e-17, "HISS": 5.3e-15, "r²SCAN": 6.9e-16}, "its_range_among_the_hybrids_in_decades": 2.4, "in_HSE06": {"coupling_eV_per_u½Å": 0.0057, "coupling_taken_at": "Re_Cd(+1)", "Sommerfeld_factor_at_300_K": 1.0, "coefficient_at_300_K_cm³_per_s": 1.7e-08, "cross_section_cm²": {"150 K": 9.2e-17, "450 K": 3.2e-15}, "its_activation_energy_near_300_K_eV": 0.07}}, "agreement_between_methods": {"the_level_lies": {"in the gap's lower half": "HSE06, DD-r²SCAN, HISS and r²SCAN"}, "the_lower_barrier_on_the_curves_is": {"the hole's": "HSE06, DD-r²SCAN and HISS", "neither, within 0.05 eV or both too high": "r²SCAN"}, "the_electron's_capture_is": {"inverted": "HSE06, DD-r²SCAN, HISS and r²SCAN"}, "the_hole's_capture_is": {"inverted": "HSE06, DD-r²SCAN, HISS and r²SCAN"}, "range_of_λ_among_the_hybrids_as_percent_of_its_mean": 11}, "atoms_in_HSE06": {"orbital_that_takes_the_carrier": "By Löwdin's projections at x = 0.5 and one k-point, which can make like atoms differ, it has 40% on Re1 (mostly d), 12% on Te1 (mostly p), 10% on Te3 (mostly p), 10% on Te2 (mostly p) and 8% on Te4 (mostly p), and 3% on the half of the atoms that is furthest from the defect.", "bonds_and_near_distances_that_change_most_Å_from_+1_to_0": ["Te1–Re1 2.686 → 2.767", "Cd4–Te1 2.929 → 2.851", "Cd3–Te1 2.929 → 2.851", "Cd1–Te3 2.928 → 2.851", "Cd2–Te2 2.928 → 2.851", "Te2–Re1 2.690 → 2.767"], "columns": "atom | place at x = 0, in Å from the defect's middle | move to x = 1, in Å | moments at x = 0 and 1, in μB | Bader charges likewise", "nearest_atoms": ["Re1 | 0.00 0.00 0.00 | 0.00 0.00 0.00 | 3.10 3.90 | 0.57 0.52", "Te1 | -1.41 -1.61 1.61 | -0.18 0.02 -0.02 | 0.11 0.15 | -0.54 -0.60", "Te2 | 1.42 -1.62 -1.61 | 0.18 0.02 0.01 | 0.11 0.15 | -0.55 -0.60", "Te3 | 1.42 1.61 1.62 | 0.18 -0.01 -0.02 | 0.11 0.15 | -0.55 -0.60", "Te4 | -1.43 1.61 -1.61 | -0.17 -0.02 0.02 | 0.12 0.14 | -0.56 -0.60", "Cd1 | 3.20 3.26 -0.01 | 0.07 0.01 0.01 | 0.02 0.02 | 0.63 0.62", "Cd2 | 3.20 0.01 -3.26 | 0.06 -0.01 0.00 | 0.02 0.02 | 0.63 0.62", "Cd3 | -3.20 -3.26 -0.02 | -0.07 -0.01 0.02 | 0.02 0.02 | 0.63 0.62", "Cd4 | -3.21 0.02 3.26 | -0.07 -0.02 0.01 | 0.02 0.02 | 0.63 0.62"]}, "curves_in_HSE06": {"columns": "x | Q in u½Å | the cell's energy in eV above its own minimum, of Re_Cd(+1) | of Re_Cd(0). Brackets mark a point that the curve leaves out, as one charge's electrons are changing their state there or before it, and a dash one that wasn't obtained.", "points": ["-3.06 | -21.08 | 2.581 | –", "-2.22 | -15.33 | 1.393 | (2.605)", "-1.45 | -10.01 | 0.599 | (1.703)", "-0.71 | -4.87 | 0.142 | 0.852", "0.00 | 0.00 | 0.000 | 0.298", "0.25 | 1.72 | 0.018 | 0.168", "0.50 | 3.45 | 0.070 | 0.075", "0.75 | 5.17 | 0.156 | 0.019", "1.00 | 6.90 | 0.269 | 0.000", "1.68 | 11.59 | (0.579) | 0.142", "2.40 | 16.53 | – | 0.602", "3.13 | 21.56 | – | 1.400", "3.90 | 26.86 | – | 2.598"]}, "host_crystal": {"primitive_cell_Å": ["3.2787 -3.2787 0.0000", "-3.2787 0.0000 -3.2787", "3.2787 3.2787 0.0000"], "supercell_matrix": [[-3, -6, -3], [-3, 0, 3], [-3, 0, -3]], "nearest_image_Å": 19.7, "means_over_directions_in_r²SCAN": {"optical_permittivity": 7.52, "static_permittivity": 10.7, "mean_longitudinal_optical_phonon_meV": 20}, "masses_of_one_band_and_valley_in_HSE06": {"electron": {"density_of_states": 0.097, "harmonic_mean": 0.097}, "hole": {"density_of_states": 0.79, "harmonic_mean": 0.22}}}, "notes_on_the_results": {"notes_with_values_in_HSE06_unless_they_name_another_method": ["This Re_Cd(+1) lies 0.13 eV above the lowest that was found at that charge, which has a net spin of 0 μB against this one's 4. The level between the two charges' lowest states is at 0.75 eV from the valence band's edge.", "One carrier changes the net spin by only 1 μB, so no single capture joins the two charges' lowest states."]}, "run_times": ["HSE06 relaxation and search for lower electronic states in our DFT code, 4 runs (216 atoms): 72 to 222 s each on one H100.", "HSE06 in our DFT code: both charges' relaxations, the points of both curves, and the searches for lower electronic states (216 atoms): 645 s on one H100.", "HSE06 relaxation of the perfect supercell, and band edges in the primitive cell, in our DFT code (216 atoms): 21 s on one H100.", "HSE06 electron–phonon couplings with the band edges in our DFT code (216 atoms): 430 s on one H100.", "DD-r²SCAN in our DFT code: both charges' relaxations, the points of both curves, and the searches for lower electronic states (216 atoms): 2,044 s on one H100.", "DD-r²SCAN relaxation of the perfect supercell, and band edges in the primitive cell, in our DFT code (216 atoms): 25 s on one H100.", "HISS in our DFT code: both charges' relaxations, the points of both curves, and the searches for lower electronic states (216 atoms): 954 s on one H100.", "HISS relaxation of the perfect supercell, and band edges in the primitive cell, in our DFT code (216 atoms): 27 s on one H100.", "r²SCAN in our DFT code: both charges' relaxations, the points of both curves, and the searches for lower electronic states (216 atoms): 6,336 s on 32 vCPUs (AMD EPYC).", "r²SCAN relaxation of the perfect supercell, and band edges in the primitive cell, in our DFT code (216 atoms): 107 s on 32 vCPUs (Intel Xeon)."]}